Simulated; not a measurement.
{"formula": "NpFe", "space_group": "Fd-3m", "property": "Bader charges", "method": {"name": "r²SCAN, with Bader's analysis of the density", "program": "our DFT code", "known_error": "In our tests on over 100 crystals, our DFT code's and VASP's mean charges of an element differed by 0.01 e in the median, and by about 0.3 e at most, in perchlorates, where our DFT code's match a calculation with all the electrons."}, "notes": ["A Bader charge is not an oxidation state: in a salt it's usually smaller, and in an alloy it also counts how the atoms share the space.", "Our own script averages the atoms' charges, and gives any maximum of the density on a bond between two like atoms of a non-metal or metalloid to those atoms.", "Electrons between the atoms, as in an electride, count as an atom's unless the density has a maximum there.", "The values leave out spin–orbit coupling.", "The remaining notes are on the crystal's structure and ground state.", "r²SCAN puts the magnetic metals Cr, Fe and Co too low in energy beside many of their compounds, so one that has been made can seem unstable, most of all where that element is among its competing phases.", "A partly filled 5f shell has several states in r²SCAN, and a calculation can end in one that is up to 0.1 eV per atom above the lowest, with another gap and another ranking of the magnetic orders. In our tests, r²SCAN's volumes for metals with moments on uranium, plutonium or americium ran from 6% too small to 15% too large.", "The ground state's moments on neptunium are the spins alone, without the orbital moments that spin–orbit coupling brings. The real moments on neptunium, and their order, may be quite different, and in many such metals they vanish.", "DFT can miss strong correlation in the 5f bands of neptunium, so the real states at the Fermi level may be quite different.", "r²SCAN can give a metal moments that are too large, or that the real one lacks, and can choose the wrong order."], "structure": {"origin_choice": 2, "cell": {"a": 6.307}, "sites": [["Np", "8a", 0.125, 0.125, 0.125], ["Fe", "8b", 0.375, 0.375, 0.375]], "relaxed_in": "r²SCAN", "starting_structure": "a calculated one from the Alexandria database"}, "values": {"mean_charges_e": {"Np": 0.24, "Fe": -0.24}, "mean_basin_volumes_Å3": {"Np": 18.5, "Fe": 12.9}}, "ground_state": {"method": "r²SCAN", "program": "our DFT code", "energy_above_hull_meV_per_atom": 29, "magnetic_order": "ferrimagnetic"}, "run_times": {"this_property": ["Our DFT code, r²SCAN single point with Bader charges (4 atoms, 15×15×15 k-mesh, spin-polarised): 68 s on 4 vCPUs (Intel Xeon)."]}}